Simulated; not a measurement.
{"formula": "Ti3RuCu2", "space_group": "P4/mmm", "property": "a calculation that gave no result", "of": {"calculation": "magnetocrystalline anisotropy", "settings": {"functional": "r2SCAN", "self-consistent": false}}, "method": {"name": "magnetocrystalline anisotropy, for the crystal as relaxed in r²SCAN", "program": "dft"}, "notes": ["The remaining notes are on the crystal's structure and ground state.", "r²SCAN can give a metal moments that are too large, or that the real one lacks, and can choose the wrong order."], "caution": "The crystal's structure or ground state is in some doubt; see the notes after the results.", "structure": {"cell": {"a": 3.072, "c": 9.137}, "sites": [["Ti", "1a", 0, 0, 0], ["Ti", "2g", 0, 0, 0.3334], ["Ru", "1d", 0.5, 0.5, 0.5], ["Cu", "2h", 0.5, 0.5, 0.1753]], "relaxed_in": "r²SCAN", "starting_structure": "a calculated one from the Alexandria database"}, "ground_state": {"method": "r²SCAN", "program": "dft", "energy_above_hull_meV_per_atom": 56, "magnetic_order": "ferromagnetic", "kind_of_order_is_decided_in_this_method": false}, "notes_on_the_results": {"notes": ["The anisotropy is not settled, since the spins' response to spin–orbit coupling could not be solved.", "The remaining notes are on the crystal's structure and ground state.", "The magnetic order is undecided, since the lowest states are too close to rank with confidence."]}, "run_times": {"this_calculation": ["r²SCAN single point with force-theorem magnetic anisotropy, stopped by an error (6 atoms, 432 k-points, spin-polarised): 16 s on 16 vCPUs (AMD EPYC)."]}}